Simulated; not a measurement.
{"formula": "CsHgFe2Cl8", "space_group": "C2", "property": "magnetic ordering temperature, exchange couplings and magnons", "method": {"name": "r²SCAN linear response, with a classical Monte Carlo", "program": "The DFT code and UppASD 6.0.2"}, "notes": ["These values belong to the calculated collinear order, which may well not be the real one, and another order would have others.", "The spins are turned slightly, with all the electrons free to relax, and the energy is mapped on E = −Σ J e·e over pairs of unit vectors, so a positive J favours parallel spins.", "The response leaves out the U with which the crystal was relaxed.", "The Curie–Weiss temperature is much rougher than an ordering temperature, and can have the wrong sign where couplings compete.", "A coupling's neighbours are the number of such pairs that an atom of its first site has, on average.", "An element's sites are numbered as they come in the structure.", "The values leave out spin–orbit coupling.", "The remaining notes are on the crystal's structure and ground state.", "r²SCAN+U+rVV10 can choose the wrong magnetic order, or give one to a crystal that really has none.", "With a U, an order of the d orbitals can distort a crystal far more than it really does."], "caution": "Some of these results are doubtful; see the notes after them.", "structure": {"cell": {"a": 10.064, "b": 7.333, "c": 9.693, "beta": 102.47}, "sites": [["Cs", "2a", 0, 0, 0], ["Hg", "2b", 0, 0.0033, 0.5], ["Fe", "4c", 0.096, 0.4928, 0.2864], ["Cl", "4c", 0.0381, 0.7392, 0.7114], ["Cl", "4c", 0.046, 0.2507, 0.7108], ["Cl", "4c", 0.1745, 0.4761, 0.09], ["Cl", "4c", 0.2457, 0.4807, 0.4995]], "relaxed_in": "r²SCAN+U+rVV10 (U = 2.5 eV on Fe)", "starting_structure": "a calculated one from the Alexandria database"}, "values": {"curie_temperature_K": 48, "mean_field_temperature_K": 78, "curie_weiss_temperature_K": 78, "model_keeps_the_order": true, "magnon_bandwidth_meV": 16, "spin_wave_stiffness_meV_Å2": 29, "exchange_stiffness_pJ_per_m": 0.3, "mean_spins_with_what_they_induce_μB": {"Fe": 4.5}, "chief_couplings": [{"pair": "Fe–Fe", "distance_Å": 4.93, "neighbours": 1, "J_meV": 0.5}, {"pair": "Fe–Fe", "distance_Å": 5.47, "neighbours": 1, "J_meV": 0.57}, {"pair": "Fe–Fe", "distance_Å": 5.89, "neighbours": 2, "J_meV": 4.91}, {"pair": "Fe–Fe", "distance_Å": 6.23, "neighbours": 2, "J_meV": 3.39}, {"pair": "Fe–Fe", "distance_Å": 6.23, "neighbours": 2, "J_meV": 0.4}, {"pair": "Fe–Fe", "distance_Å": 7.33, "neighbours": 2, "J_meV": 0.66}, {"pair": "Fe–Fe", "distance_Å": 8.29, "neighbours": 1, "J_meV": 0.6}]}, "ground_state": {"method": "r²SCAN+U+rVV10", "program": "dft", "energy_above_hull_meV_per_atom": 95, "magnetic_order": "ferromagnetic", "kind_of_order_is_decided_in_this_method": false}, "notes_on_the_results": {"notes": ["An oxide or a halide without a gap is often a false metal, whose couplings can be far from the real crystal's.", "In this calculation it is a metal. The moments on Cl4 (0.15 μB), Cl3 (0.21 μB), Cl2 (0.15 μB) and Cl1 (0.17 μB) count as induced, and not as spins. Induced moments are by Hirshfeld's partitioning.", "All of one atom's couplings add up to: Fe +20.1 meV. The model fades them out between 12 and 24 Å, and each sum is of the faded ones, though the chief couplings are given whole.", "In the model this order is stable against every small turn, so no spiral, canting or other order lies lower.", "The magnons are from linear spin-wave theory without anisotropy. Their stiffness is the geometric mean of three principal values that run from 8.2 to 64 meV Å². The higher magnons would be broadened by the electrons' spin flips.", "The response is on a k-mesh of 256 points, with a smearing of 0.1 eV.", "A metal's distant couplings converge slowly. In our test on 142 metals of up to 16 atoms, by the force theorem, a k-mesh 1.5 times as fine, with the couplings faded out by 36 Å, changed the mean-field temperature by a median 1%. It changed those stiffnesses and magnon speeds that we would give as values by a median 3%, and one in ten by over 14%, and it reversed the order's stability against small turns in 9 of the metals.", "The remaining notes are on the crystal's structure and ground state.", "The crystal's relaxation began in space group C2/m with 12 atoms in the primitive cell, and didn't keep that symmetry.", "The magnetic order is undecided, since the lowest states are too close to rank with confidence.", "The ground state's Fermi level lies about 0.3 eV above a gap of about 1.1 eV, with 1 electron between them for every 12 atoms, and about 0.2 eV below a gap of about 1.2 eV, with 1 hole between them for every 12 atoms.", "The crystal comes out as a metal with its U, which suits insulators: a U favours moments, and an order of charges or orbitals that would open a gap can be missed."]}, "run_times": {"this_property": ["r²SCAN single point (12 atoms, 48 k-points, spin-polarised, light settings): 23 s on 4 vCPUs (AMD EPYC).", "r²SCAN single point with exchange couplings (12 atoms, 256 k-points, spin-polarised): 4.9 min on 16 vCPUs (Intel Xeon).", "UppASD, classical Heisenberg Monte Carlo temperature scan with the model's ground state and spin waves (2 spins and 315 couplings per cell, supercells of some thousands of spins): 90 s on 2 vCPUs (AMD EPYC).", "Together these used 82 vCPU-minutes."]}}